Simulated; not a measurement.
{"formula": "ScPd9Sb2", "space_group": "P4/mmm", "property": "Mössbauer parameters", "of": {"nucleus": "121Sb"}, "method": {"name": "r²SCAN", "program": "dft", "known_error": "In our tests its isomer shifts missed 16 measured ones by 0.5 mm/s on average, and its quadrupole couplings missed 83 measured ones of various elements, three of them Sb's, by 10% in the median."}, "notes": ["The parameters are for atoms at rest. Velocities are for the γ ray of 37.13 keV. The coupling is eQVzz, for the ground level's tabulated quadrupole moment Q of −543 mb (Stone, IAEA, INDC(NDS)-0833, 2021).", "The isomer shift is against InSb, from the density at the nucleus by a straight line that is fitted to the measured shifts of 16 sites. In our tests that line put InSb itself at +0.47 mm/s, and not at zero. How well it ranks similar crystals hasn't been tested.", "Spin–orbit coupling is left out, which can move the gradients at and beside Sb. In our tests it moved some heavy elements' by next to nothing, and Bi's in Bi₂Se₃ by over half."], "caution": "Some of these results are doubtful; see the notes after them.", "values": {"sites": {"Sb": {"isomer_shift_mm_per_s": 0.57, "quadrupole_coupling_mm_per_s": -1.22, "Vzz_1e21_V_per_m2": 2.79, "asymmetry": 0, "Vzz_axis": "along c"}}}, "structure": {"cell": {"a": 4.009, "c": 11.972}, "sites": [["Sc", "1a", 0, 0, 0], ["Pd", "1c", 0.5, 0.5, 0], ["Pd", "2e", 0, 0.5, 0.5], ["Pd", "2h", 0.5, 0.5, 0.3354], ["Pd", "4i", 0, 0.5, 0.1652], ["Sb", "2g", 0, 0, 0.3294]], "relaxed_in": "r²SCAN", "starting_structure": "a calculated one from the Alexandria database"}, "ground_state": {"method": "r²SCAN", "program": "dft", "energy_above_hull_meV_per_atom": 30, "magnetic_order": "none"}, "notes_on_the_results": {"notes": ["At Sb, a coarser mesh of k-points changes the quadrupole coupling by 0.16 mm/s.", "By Löwdin's projections, Sb's valence shell holds 1.62 s and 3.14 p electrons, of which the p orbital along the axis of Vzz holds 1.03 electrons, and the two across it 1.05 each on average. These counts move charge from anions to cations, so they compare only between sites with like neighbours, and to about 0.03 electron. In our tests an imbalance of under 0.2 electron followed the gradient poorly. In a few test crystals an s electron was worth about −19 mm/s of shift, and a p electron +1."]}, "run_times": {"this_property": ["r²SCAN single point with electric field gradients (12 atoms, 968 k-points): 14 s on 16 vCPUs (AMD EPYC).", "r²SCAN single point with electric field gradients (12 atoms, 432 k-points): 24 s on 4 vCPUs (AMD EPYC).", "r²SCAN single point (12 atoms, 432 k-points): 26 s on 4 vCPUs (AMD EPYC).", "Together these used 7.1 vCPU-minutes."]}}